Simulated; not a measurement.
{"series": "Permittivity and gap: rutile TiO₂ with 1 Mg for Ti and 1 O vacancy in 8 formula units, in the lowest arrangement found, as a (hkl) film at −2% biaxial strain", "what_changes": "the film's plane", "about": "These values are gathered from the members' own records, and the series may have further members that aren't given here. A pair of members is compared in the methods that have both. The methods disagree on it if two put it in opposite orders, each by more than any stated margin, and it's otherwise too close to tell if one is within that margin. Signs are counted likewise. A percentage is null where the mean size is within the margin. Agreement between methods doesn't show that they're right.", "quantities": [{"quantity": "1000 over the static permittivity normal to the film", "methods_and_checks": ["DFT in VASP at 0 K, in small ordered cells, from structures that the learned potential PET-MAD proposed. Each functional has its own relaxations. A ferroelectric cell's permittivity is that of one frozen domain. So a dopant or strain that makes it more polar can lower it here, and yet raise it at room temperature, by bringing the Curie point nearer. No such permittivity has a check against measurements. Of the checks against measurements that bear on such cells, r²SCAN+rVV10 passed 1 and missed 4, as the members' records say. It missed the check of changes with doping and alloying. A doped cell is one arrangement in one shape of cell, either of which can decide the sign of a change. Undoped rutile TiO₂ is much too soft here. Its permittivity in r²SCAN+rVV10 is about 270 along a and 440 along c, against a measured 90 and 167 at room temperature, and 115 and 251 at 4 K (Samara and Peercy). So it probably turns polar too readily with strain or dopants. In PBEsol even the stress-free crystal distorts, by its vibration at (½, ½, ¼), which the real one doesn't."], "members": [{"member": "(001)", "note": "By formal charges, its ions' shifts give a polarisation in µC/cm² of 15.5 in r²SCAN+rVV10, 17.1 in PBEsol and 15.9 in the LDA. Its own record lists a doubt.", "r²SCAN+rVV10": 11.9, "PBEsol": 9.5, "LDA": 13.4}, {"member": "(110)", "note": "By formal charges, its ions' shifts give a polarisation in µC/cm² of 15.2 in r²SCAN+rVV10, 16.2 in PBEsol and 15.8 in the LDA. Its own record lists a doubt.", "r²SCAN+rVV10": 15.2, "PBEsol": 13.5, "LDA": 14.6}], "agreement": {"margin": 0.4, "all methods": {"on_each_member's_sign": {"agree": 2, "disagree": 0}, "on_each_pair's_order": {"agree": 1, "disagree": 0}}, "PBEsol against r²SCAN+rVV10": {"on_each_member's_sign": {"agree": 2, "disagree": 0}, "on_each_pair's_order": {"agree": 1, "disagree": 0}, "mean_difference": -2.05, "mean_absolute_difference_as_percent_of_the_mean_size": 15.1, "mean_absolute_difference_in_changes_between_members_as_percent_of_their_mean_size": 21.2}, "LDA against r²SCAN+rVV10": {"on_each_member's_sign": {"agree": 2, "disagree": 0}, "on_each_pair's_order": {"agree": 1, "disagree": 0}, "mean_difference": 0.45, "mean_absolute_difference_as_percent_of_the_mean_size": 7.7, "mean_absolute_difference_in_changes_between_members_as_percent_of_their_mean_size": 63.6}}}, {"quantity": "1000 over the mean static permittivity", "methods_and_checks": ["DFT in VASP at 0 K, in small ordered cells, from structures that the learned potential PET-MAD proposed. Each functional has its own relaxations. A ferroelectric cell's permittivity is that of one frozen domain. So a dopant or strain that makes it more polar can lower it here, and yet raise it at room temperature, by bringing the Curie point nearer. No such permittivity has a check against measurements. Of the checks against measurements that bear on such cells, r²SCAN+rVV10 passed 1 and missed 4, as the members' records say. It missed the check of changes with doping and alloying. A doped cell is one arrangement in one shape of cell, either of which can decide the sign of a change. Undoped rutile TiO₂ is much too soft here. Its permittivity in r²SCAN+rVV10 is about 270 along a and 440 along c, against a measured 90 and 167 at room temperature, and 115 and 251 at 4 K (Samara and Peercy). So it probably turns polar too readily with strain or dopants. In PBEsol even the stress-free crystal distorts, by its vibration at (½, ½, ¼), which the real one doesn't."], "members": [{"member": "(001)", "note": "By formal charges, its ions' shifts give a polarisation in µC/cm² of 15.5 in r²SCAN+rVV10, 17.1 in PBEsol and 15.9 in the LDA. Its own record lists a doubt.", "r²SCAN+rVV10": 14.2, "PBEsol": 10.6, "LDA": 15.2}, {"member": "(110)", "note": "By formal charges, its ions' shifts give a polarisation in µC/cm² of 15.2 in r²SCAN+rVV10, 16.2 in PBEsol and 15.8 in the LDA. Its own record lists a doubt.", "r²SCAN+rVV10": 21.6, "PBEsol": 19.6, "LDA": 21.4}], "agreement": {"margin": 0.4, "all methods": {"on_each_member's_sign": {"agree": 2, "disagree": 0}, "on_each_pair's_order": {"agree": 1, "disagree": 0}}, "PBEsol against r²SCAN+rVV10": {"on_each_member's_sign": {"agree": 2, "disagree": 0}, "on_each_pair's_order": {"agree": 1, "disagree": 0}, "mean_difference": -2.8, "mean_absolute_difference_as_percent_of_the_mean_size": 15.6, "mean_absolute_difference_in_changes_between_members_as_percent_of_their_mean_size": 21.6}, "LDA against r²SCAN+rVV10": {"on_each_member's_sign": {"agree": 2, "disagree": 0}, "on_each_pair's_order": {"agree": 1, "disagree": 0}, "mean_difference": 0.4, "mean_absolute_difference_as_percent_of_the_mean_size": 3.4, "mean_absolute_difference_in_changes_between_members_as_percent_of_their_mean_size": 16.2}}}, {"quantity": "the permittivity between fields of ±1 MV/cm normal to the film", "methods_and_checks": ["DFT in VASP at 0 K, in small ordered cells, from structures that the learned potential PET-MAD proposed. Each functional has its own relaxations. Of the checks against measurements that bear on such cells, r²SCAN+rVV10 passed none and missed 1, as the members' records say. A doped cell is one arrangement in one shape of cell, either of which can decide the sign of a change."], "members": [{"member": "(001)", "note": "Its own record lists a doubt.", "r²SCAN+rVV10": 80.4, "PBEsol": 99.4, "LDA": 73.1}, {"member": "(110)", "note": "Its own record lists a doubt.", "r²SCAN+rVV10": 66.3, "PBEsol": 73.2, "LDA": 70.9}], "agreement": {"margin": 2.2, "all methods": {"on_each_member's_sign": {"agree": 2, "disagree": 0}, "on_each_pair's_order": {"agree": 0, "disagree": 0, "too_close_to_tell": 1}}, "PBEsol against r²SCAN+rVV10": {"on_each_member's_sign": {"agree": 2, "disagree": 0}, "on_each_pair's_order": {"agree": 1, "disagree": 0}, "mean_difference": 13.0, "mean_absolute_difference_as_percent_of_the_mean_size": 17.7, "mean_absolute_difference_in_changes_between_members_as_percent_of_their_mean_size": 85.8}, "LDA against r²SCAN+rVV10": {"on_each_member's_sign": {"agree": 2, "disagree": 0}, "on_each_pair's_order": {"agree": 0, "disagree": 0, "too_close_to_tell": 1}, "mean_difference": -1.35, "mean_absolute_difference_as_percent_of_the_mean_size": 8.1, "mean_absolute_difference_in_changes_between_members_as_percent_of_their_mean_size": 84.4}}}, {"quantity": "the gap, in eV", "methods_and_checks": ["DFT in VASP at 0 K, in small ordered cells, from structures that the learned potential PET-MAD proposed. Each functional has its own relaxations, but for the hybrids and any G₀W₀, which are on the r²SCAN+rVV10 structures. Of the checks against measurements that bear on such cells, HSE06 passed 1 and missed none, as the members' records say. A doped cell is one arrangement in one shape of cell, either of which can decide the sign of a change."], "members": [{"member": "(001)", "note": "Its own record lists a doubt.", "r²SCAN+rVV10": 2.58, "PBEsol": 2.19, "LDA": 2.19, "HSE06": 3.78, "dielectric-dependent hybrid": 3.62}, {"member": "(110)", "note": "Its own record lists a doubt.", "r²SCAN+rVV10": 2.66, "PBEsol": 2.29, "LDA": 2.26, "HSE06": 3.89, "dielectric-dependent hybrid": 3.8}], "agreement": {"margin": 0.02, "all methods": {"on_each_member's_sign": {"agree": 2, "disagree": 0}, "on_each_pair's_order": {"agree": 1, "disagree": 0}}, "PBEsol against r²SCAN+rVV10": {"on_each_member's_sign": {"agree": 2, "disagree": 0}, "on_each_pair's_order": {"agree": 1, "disagree": 0}, "mean_difference": -0.38, "mean_absolute_difference_as_percent_of_the_mean_size": 14.5, "mean_absolute_difference_in_changes_between_members_as_percent_of_their_mean_size": 25.0}, "LDA against r²SCAN+rVV10": {"on_each_member's_sign": {"agree": 2, "disagree": 0}, "on_each_pair's_order": {"agree": 1, "disagree": 0}, "mean_difference": -0.395, "mean_absolute_difference_as_percent_of_the_mean_size": 15.1, "mean_absolute_difference_in_changes_between_members_as_percent_of_their_mean_size": 12.5}, "HSE06 against r²SCAN+rVV10": {"on_each_member's_sign": {"agree": 2, "disagree": 0}, "on_each_pair's_order": {"agree": 1, "disagree": 0}, "mean_difference": 1.21, "mean_absolute_difference_as_percent_of_the_mean_size": 46.4, "mean_absolute_difference_in_changes_between_members_as_percent_of_their_mean_size": 37.5}, "dielectric-dependent hybrid against r²SCAN+rVV10": {"on_each_member's_sign": {"agree": 2, "disagree": 0}, "on_each_pair's_order": {"agree": 1, "disagree": 0}, "mean_difference": 1.09, "mean_absolute_difference_as_percent_of_the_mean_size": 41.6, "mean_absolute_difference_in_changes_between_members_as_percent_of_their_mean_size": 125.0}}}]}